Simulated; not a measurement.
{"formula": "NiSeO2", "space_group": "P1", "property": "band gap", "method": {"name": "HSE06, without phonons or spin–orbit coupling", "program": "dft", "known_error": "In our tests on 44 magnetic insulators of 3d metals, HSE06 missed the measured gap, mostly an edge of absorption, by 0.7 eV on average, and was usually too wide."}, "notes": ["Whether the gap is direct is judged in the zone of the magnetic cell, which is twice as large as the crystal's primitive cell and folds its bands.", "The remaining notes are on the crystal's structure and ground state.", "r²SCAN+U can choose the wrong magnetic order, or give one to a crystal that really has none."], "caution": "The crystal's structure or ground state is in some doubt; see the notes after the results.", "structure": {"cell": {"a": 3.551, "b": 5.458, "c": 7.013, "alpha": 82.56, "beta": 62.29, "gamma": 94.15}, "sites": [["Ni", "1a", 0, 0, 0], ["Ni", "1a", 0.5244, 0.3793, 0.4029], ["Se", "1a", 0.2404, 0.8917, 0.2679], ["Se", "1a", 0.8688, 0.4967, 0.859], ["O", "1a", 0.1924, 0.2857, 0.7199], ["O", "1a", 0.2106, 0.7567, 0.8008], ["O", "1a", 0.0571, 0.5617, 0.3913], ["O", "1a", 0.8372, 0.3341, 0.1015]], "relaxed_in": "r²SCAN+U (U = 2.4 eV on Ni)", "starting_structure": "a calculated one from the Alexandria database"}, "values": {"band_gap_eV": 2.3, "gap_type": "indirect", "least_direct_gap_eV": 2.54, "sizes_of_the_largest_moments_within_atomic_spheres_μB": {"Ni": 1.65}}, "ground_state": {"method": "r²SCAN+U", "program": "dft", "energy_above_hull_meV_per_atom": 266, "band_gap_eV": 1.45, "magnetic_order": "antiferromagnetic"}, "notes_on_the_results": {"notes": ["The remaining notes are on the crystal's structure and ground state.", "The crystal's relaxation moved far from the starting structure.", "Started from a learned potential's guess instead, DFT relaxes the crystal into another form, with space group P1 and 15.11 Å³ per atom, which is 7 meV per atom lower, and which the energy above the hull doesn't count."]}, "run_times": {"this_property": ["HSE06 single point with band energies (16 atoms, 36 k-points, bands at 9 k-points, spin-polarised): 79 s on 16 vCPUs (AMD EPYC)."]}}